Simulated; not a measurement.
{"formula": "MgNi3B2", "space_group": "P6_422", "property": "electron–phonon coupling and superconductivity", "method": {"name": "Harmonic phonons and their coupling to the electrons by linear response in r²SCAN, without spin–orbit coupling, and then the isotropic Eliashberg equations, with an assumed μ* of 0.13, the conventional value (arXiv:cond-mat/9604124), which we take at the phonons' root mean square energy", "program": "dft", "known_error": "In our tests on 39 superconductors it gave 0.3 to 5.5 times the measured transition temperature, and typically 1.3 times, on 20 its λ was typically 1.5 times the value inferred from experiment, and a few metals that hardly superconduct, or don't, got transitions of up to 12 K."}, "notes": ["The mesh of phonons stands for a supercell 15 Å wide. The electrons' smearing of 0.4 eV, with which the phonons were calculated, can hide a weak charge-density wave. For the sums over the Fermi surface, the phonons and their coupling were interpolated onto a much denser mesh.", "A transition temperature of zero means that none was found down to 0.1 K."], "caution": "Some of these results are doubtful; see the notes after them.", "values": {"electron_phonon_coupling_lambda": 0.1, "lambda_by_the_element_that_moves": {"Mg": 0.01, "Ni": 0.06, "B": 0.03}, "three_lowest_branches_share_of_lambda_percent": 11, "most_strongly_coupled_share_of_the_zone_that_gives_half_of_lambda_percent": 24, "superconducting_temperature_K": 0.0, "superconducting_temperature_at_other_mu_star_K": {"0.10": 0, "0.16": 0}, "superconducting_temperature_anisotropic_K": 0.0, "sommerfeld_coefficient_with_phonon_enhancement_mJ_per_K2_per_mol_of_formula_units": 2.6, "states_of_both_spins_at_fermi_level_per_eV_per_atom": 0.17, "plasma_energy_eV": 1.7, "root_mean_square_fermi_speed_1e6_m_per_s": 0.26, "coupling_weighted_logarithmic_mean_phonon_energy_meV": 29, "coupling_weighted_root_mean_square_phonon_energy_meV": 42, "lambda_times_mean_square_phonon_energy_meV2": 170, "phonon_energy_below_which_half_of_lambda_lies_meV": 27, "highest_phonon_energy_meV": 90}, "structure": {"cell": {"a": 4.843, "c": 8.693}, "sites": [["Mg", "3a", 0, 0, 0], ["Ni", "3d", 0.5, 0, 0.5], ["Ni", "6f", 0.5, 0, 0.2076], ["B", "6i", 0.3868, 0.7736, 0]], "relaxed_in": "r²SCAN", "starting_structure": "a calculated one from the Materials Project"}, "ground_state": {"method": "r²SCAN", "program": "dft", "energy_above_hull_meV_per_atom": 0, "magnetic_order": "none"}, "notes_on_the_results": {"notes": ["The density of states is averaged over much less than 0.1 eV, and a mean over that range differs from it.", "With an eighth of the points on the mesh for the Fermi surface, λ comes out 3% lower. The full mesh's density of states is within 3% of the converged one. The phonons' own mesh wasn't refined. At q = (0.5, 0, 0) and q = (0.5, 0, 0.5) in the reciprocal axes of the cell that is given, where a distortion would double the primitive cell, the phonons are merely interpolated, so an instability there could be missed."]}, "run_times": {"this_property": ["r²SCAN single point, 2 runs (18 atoms): 10 s (75 k-points) and 41 s (600 k-points) on 4 vCPUs.", "r²SCAN relaxation (18 atoms, 320 k-points, 3 steps): 11 s on 16 vCPUs (AMD EPYC).", "r²SCAN DFPT electron–phonon coupling with its ground state, Boltzmann resistivity and Eliashberg equations (18 atoms, 144 k-points, 18-point q-mesh, 3,888-point fine k- and q-mesh): 25 min on 60 vCPUs (Intel Xeon).", "Together these used 25 vCPU-hours."]}}